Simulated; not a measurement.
{"subject": "a clean grain boundary", "material": "Al (fcc)", "boundary": "Σ65 (810)[001] symmetric tilt boundary", "method": "Plane-wave PAW DFT in our DFT code, at 0 K, without vibrations or spin–orbit coupling. The cell is a periodic bicrystal of 116 atoms, with two equivalent boundaries about 15 Å apart. r²SCAN relaxed its atoms (to 0.01 eV/Å, from a shaken start in place of the program's test for saddles) and its third vector, with the other two held at r²SCAN's bulk lattice. The boundary's energy is the bicrystal's excess over the perfect crystal, on the same k-points in the plane. The work of separation is the energy to part one boundary into two faces in the same repeat, so it has no plastic work and no larger reconstruction. The faces are as the cut leaves them, and may keep part of the boundary. r²SCAN relaxed the faces on a coarser mesh, and their energy is on the bicrystal's. The values in PBEsol and RPBE are single points on r²SCAN's structures, scaled evenly to each method's own bulk volume. The bicrystal's mesh has 72 k-points, a Gaussian smearing of 0.15 eV is extrapolated to none, and the smooth cutoff's middle is 450 eV in r²SCAN, 450 eV in PBEsol and 450 eV in RPBE. The search for lower electronic states was on for these energies.", "search": "Potentials only proposed the structures. 9,779 trials, many with annealing, varied the grains' slide and the boundary's number of atoms, in repeats of up to 2 coincidence cells. Most ran on the learned potential NEP89, and the learned potential PET-MAD ranked the best. The first two searches, which were independent, ended on the same energy. r²SCAN relaxed 6 candidates, and this is the lowest that ended soundly, or the simplest within 0.003 J/m² plus 0.7% of it. The cut is the weakest that the potential found among 94 flat and wavy ones, with the two weakest compared in r²SCAN.", "lab_check": "This sort missed its lab check, of clean boundaries in metals. The median of three of our higher-energy boundaries stood for a polycrystal. The energies were measured hot, and ours are at 0 K. Works of separation are unchecked.", "our_tests": "These are of samples from all our crystals. Of 62 boundaries searched again, about three times as long and from other seeds, 4 fell by 3 to 5% in energy and no other by over 1%. In 30, grains 1.7 times as thick changed the energy by 1.3% on average (at most 6.5%), and the excess volume by 0.03 Å (10% of its mean). Relaxing 13 again, with no symmetry and the program's own tolerances and test for saddles, left 12 within 0.5%, while one grain of the other transformed. On six, VASP's r²SCAN was within 3% of our DFT code's in the work of separation, and in the energy within 4%, or 0.003 J/m² for a twin of 0.02.", "geometry": {"relation": "The upper grain is the lower one turned by 180° about the boundary's normal.", "disorientation_deg": 14.2, "lower_grain's_directions": {"x": "[001]", "y": "[1-80]"}, "r²SCAN_lattice_constants_A": [3.995, 3.995, 3.995], "in_series": ["symmetric tilt about [001], at 14.2° (the tilt angle, which is 0° on (100))"]}, "boundary_energy_J_m2": {"r²SCAN": 0.589, "PBEsol": 0.505, "RPBE": 0.448}, "work_of_separation_J_m2": {"r²SCAN": 1.65, "PBEsol": 1.78, "RPBE": 1.36}, "agreement": "The methods agree on the sign of the boundary's energy, and span 24% of r²SCAN's value. The methods agree on the sign of the work of separation, and span 25% of r²SCAN's value.", "r²SCAN_plain_faces": {"about": "r²SCAN relaxed the perfect crystal's slab, 14 Å thick or more and in its smallest repeat, at the flat cut on this plane that the potential found weakest. Where the grains' planes differ, it's the mean of their two slabs. The work to those faces is the work of that cleaving less the boundary's energy.", "work_of_cleaving_the_perfect_crystal_J_m2": 2.22, "work_of_separation_to_those_faces_J_m2": 1.63}, "r²SCAN_form": {"about": "A bond joins atoms within 3.41 Å. An atom is disturbed if its nearest shells, of twelve or more atoms, lie, as a root mean square, over a tenth of the shortest bond from their places in either grain. A hole's radius is the distance from its middle to the nearest nucleus. Counts are for one boundary.", "excess_volume_A3_per_A2": 0.3, "repeat_in_coincidence_cells": 1, "repeat's_area_A2": 64.3, "the_boundary's_plane_is": "no mirror or glide plane", "disturbed_atoms_per_nm2": 23.3, "net_bonds_missing_per_nm2": 10.9, "bonds_cut_in_separation_per_nm2": 42.0, "shortest_distances_A": {"bicrystal": {"Al–Al": 2.49}, "bulk": {"Al–Al": 2.82}}, "roomiest_hole's_radius_A": {"bicrystal": 2.46, "bulk": 2.0}}, "r²SCAN_sites": {"about": "The 12 most disturbed of the boundary's unlike sites, and then the bulk's.", "columns": ["element", "height_over_the_boundary_A", "in_each_repeat", "bonds", "shortest_bond_A", "mean_bond_A", "voronoi_volume_A3"], "rows": [["Al", 1.21, 1, 9, 2.49, 2.77, 17.1], ["Al", -1.28, 1, 9, 2.49, 2.75, 17.0], ["Al", 1.34, 1, 10, 2.66, 2.81, 18.1], ["Al", -1.45, 1, 10, 2.64, 2.79, 17.6], ["Al", -0.18, 1, 13, 2.87, 3.1, 20.5], ["Al", -0.03, 1, 10, 2.64, 2.7, 15.1], ["Al", 1.74, 1, 11, 2.68, 2.79, 16.3], ["Al", -1.81, 1, 11, 2.68, 2.78, 16.3], ["Al", -0.02, 1, 12, 2.87, 2.94, 17.9], ["Al", 2.5, 1, 12, 2.62, 2.93, 17.3], ["Al", 3.0, 1, 11, 2.69, 2.8, 16.2], ["Al", -0.03, 1, 12, 2.82, 2.87, 16.6], ["Al", "bulk", null, 12, 2.82, 2.82, 15.9]]}, "r²SCAN_other_forms": [{"repeat_in_coincidence_cells": 2, "boundary_energy_J_m2": 0.595, "excess_volume_A3_per_A2": 0.3}, {"repeat_in_coincidence_cells": 2, "boundary_energy_J_m2": 0.599, "excess_volume_A3_per_A2": 0.25}], "r²SCAN_structure": {"about": "The relaxed bicrystal, in Cartesian Å. One boundary lies at z = 14.67, and the other at about 0.", "cell": [[3.995, 0.0, 0.0], [-1.997, 16.103, 0.0], [0.0, 0.0, 29.331]], "atoms": ["Al 3.00 2.29 1.21", "Al 1.00 0.34 1.34", "Al 1.00 14.41 1.74", "Al -1.00 12.34 1.93", "Al 1.00 10.35 1.98", "Al -1.00 8.37 2.04", "Al 1.00 6.41 2.12", "Al 3.00 4.58 2.50", "Al 1.00 2.58 3.00", "Al 3.00 0.53 3.32", "Al -1.00 14.63 3.61", "Al 1.00 12.59 3.83", "Al -1.00 10.58 4.00", "Al 1.00 8.61 4.11", "Al 3.00 6.71 4.31", "Al 1.00 4.80 4.57", "Al 3.00 2.82 4.92", "Al 1.00 0.79 5.23", "Al 1.00 14.86 5.52", "Al -1.00 12.83 5.77", "Al 1.00 10.84 5.99", "Al -1.00 8.89 6.18", "Al 1.00 6.97 6.37", "Al 3.00 5.04 6.61", "Al 1.00 3.06 6.87", "Al 3.00 1.03 7.14", "Al -1.00 15.10 7.45", "Al 1.00 13.07 7.73", "Al -1.00 11.09 8.00", "Al 1.00 9.16 8.24", "Al 3.00 7.24 8.44", "Al 1.00 5.29 8.62", "Al 3.00 3.30 8.83", "Al 1.00 1.27 9.07", "Al 1.00 15.33 9.37", "Al -1.00 13.30 9.69", "Al 1.00 11.33 10.04", "Al -1.00 9.42 10.32", "Al 1.00 7.51 10.50", "Al 3.00 5.55 10.61", "Al 1.00 3.54 10.77", "Al 3.00 1.50 10.98", "Al -1.00 15.60 11.26", "Al 1.00 13.54 11.61", "Al -1.00 11.56 12.13", "Al 1.00 9.70 12.49", "Al 3.00 7.75 12.58", "Al 1.00 5.77 12.62", "Al 3.00 3.78 12.67", "Al 1.00 1.71 12.85", "Al 1.00 15.81 13.21", "Al -1.00 13.89 13.39", "Al 1.00 11.98 14.49", "Al 3.00 1.93 14.63", "Al 1.00 3.87 14.63", "Al 3.00 5.85 14.64", "Al 1.00 7.86 14.64", "Al -1.00 9.93 14.65", "Al -1.00 13.81 15.88", "Al 1.00 15.76 16.01", "Al 1.00 1.69 16.40", "Al 3.00 3.76 16.60", "Al 1.00 5.75 16.65", "Al 3.00 7.74 16.70", "Al 1.00 9.69 16.78", "Al -1.00 11.53 17.16", "Al 1.00 13.52 17.66", "Al -1.00 15.57 17.98", "Al 3.00 1.47 18.27", "Al 1.00 3.51 18.50", "Al 3.00 5.53 18.66", "Al 1.00 7.49 18.78", "Al -1.00 9.39 18.97", "Al 1.00 11.30 19.23", "Al -1.00 13.28 19.59", "Al 1.00 15.31 19.89", "Al 1.00 1.25 20.19", "Al 3.00 3.27 20.43", "Al 1.00 5.26 20.66", "Al 3.00 7.21 20.84", "Al 1.00 9.13 21.04", "Al -1.00 11.07 21.27", "Al 1.00 13.05 21.53", "Al -1.00 15.07 21.81", "Al 3.00 1.01 22.11", "Al 1.00 3.03 22.40", "Al 3.00 5.01 22.67", "Al 1.00 6.94 22.90", "Al -1.00 8.86 23.10", "Al 1.00 10.81 23.28", "Al -1.00 12.81 23.49", "Al 1.00 14.83 23.73", "Al 1.00 0.77 24.03", "Al 3.00 2.80 24.35", "Al 1.00 4.77 24.71", "Al 3.00 6.68 24.98", "Al 1.00 8.59 25.16", "Al -1.00 10.55 25.28", "Al 1.00 12.57 25.43", "Al -1.00 14.60 25.64", "Al 3.00 0.50 25.92", "Al 1.00 2.56 26.28", "Al 3.00 4.54 26.80", "Al 1.00 6.40 27.15", "Al -1.00 8.35 27.24", "Al 1.00 10.34 27.29", "Al -1.00 12.32 27.34", "Al 1.00 14.39 27.52", "Al 1.00 0.30 27.88", "Al 3.00 2.21 28.05", "Al 1.00 4.12 29.15", "Al -1.00 14.17 29.30", "Al 1.00 12.23 29.30", "Al -1.00 10.25 29.30", "Al 1.00 8.24 29.30", "Al 3.00 6.18 29.31"]}, "run_times": ["search for the boundary's low forms, on the learned potential NEP89 (in LAMMPS) and the learned potential PET-MAD, 4 runs: 1,116 to 1,601 s each on 16 vCPUs (AMD EPYC, Intel Xeon).", "r²SCAN relaxation of the bulk, in our DFT code (1 atoms): 8 s on 16 vCPUs (AMD EPYC).", "r²SCAN relaxation of one form of the boundary, with single points of it and of the perfect crystal, in our DFT code, 3 runs (222 to 234 atoms): 158 to 623 s each on 32 vCPUs (AMD EPYC, AMD EPYC 9755, Intel Xeon).", "r²SCAN relaxation of one form of the boundary, with single points of it and of the perfect crystal, in our DFT code, 3 runs (112 to 118 atoms): 248 to 479 s each on 16 vCPUs (AMD EPYC, Intel Xeon).", "r²SCAN single points of the bicrystal and the perfect crystal, in our DFT code, 3 runs (116 to 234 atoms): 338 to 603 s each on 32 vCPUs (AMD EPYC, AMD EPYC 9755).", "search for the weakest cut, on the learned potential PET-MAD (116 atoms): 188 s on 16 vCPUs (AMD EPYC).", "r²SCAN relaxation and single point of the cleaved cell, in our DFT code, 2 runs (116 atoms): 435 to 501 s each on 32 vCPUs (AMD EPYC 9755).", "PBEsol relaxation of the bulk, in our DFT code (1 atoms): 8 s on 16 vCPUs (AMD EPYC).", "PBEsol single points of the bicrystal and the perfect crystal, in our DFT code (116 atoms): 387 s on 16 vCPUs (Intel Xeon Platinum 8375C).", "PBEsol single point of the cleaved cell, in our DFT code (116 atoms): 231 s on 32 vCPUs (AMD EPYC 9755).", "RPBE relaxation of the bulk, in our DFT code (1 atoms): 9 s on 16 vCPUs (AMD EPYC).", "RPBE single points of the bicrystal and the perfect crystal, in our DFT code (116 atoms): 367 s on 16 vCPUs (Intel Xeon).", "RPBE single point of the cleaved cell, in our DFT code (116 atoms): 274 s on 32 vCPUs (Intel Xeon).", "search for the perfect crystal's weakest flat cut, on the learned potential PET-MAD (57 atoms): 26 s on 8 vCPUs (AMD EPYC).", "r²SCAN relaxation and single point of the cleaved cell, in our DFT code (57 atoms): 257 s on 16 vCPUs (Intel Xeon)."]}